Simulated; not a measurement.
{"formula": "PdTe", "space_group": "P6_3/mmc", "property": "thermal expansion", "method": {"name": "the quasi-harmonic approximation to first order (Grüneisen's relation), by finite displacements in r²SCAN", "program": "The DFT code for the forces and stresses, with our own scripts for the phonons and their sums", "known_error": "In our test of r²SCAN on 24 metals, mostly elements, the mean coefficient near 300 K was typically 10% from the measured one, and nine in ten were within 27%, while along an axis r²SCAN and PBEsol differed by up to 7 × 10⁻⁶/K in seven metals, and by 17 in a layered one."}, "notes": ["The phonons are frozen waves at 4 special wavevectors, in supercells of up to 16 atoms, with the crystal pulled and pushed by up to 0.8%.", "The modes and the stiffness are kept as at 0 K, so above 300 K a real crystal's coefficient usually rises further than these do.", "The full quasi-harmonic approximation, which lets the crystal soften as it swells, is no surer than the first order. Here the full approximation takes each frequency as a straight line in the strain. In our test on seven cubic crystals, a fifth to a third of its rise over the first-order value came from that simplification.", "In our test, a finer set of wavevectors typically moved the Grüneisen parameter of a group of modes by under 0.1, but by up to 0.4, and its mean frequency by up to 6%.", "The listed modes are at the volume of 0 K, and their Grüneisen parameters are for pressure from all sides. A single mode's is less sure than a group's, above all at a low frequency.", "In a metal the axes are much less sure than their mean.", "Left out are defects, melting and other changes of phase, and any anharmonicity beyond the modes' shift with strain.", "A mean coefficient is over the directions, and at one temperature unless a range is named. The bulk moduli are Reuss's bound. Those at 0 and 300 K are the static lattice's at those temperatures' volumes, so they have only the softening that comes from swelling. The modes are grouped by frequency, and their Grüneisen parameters are weighted by heat capacity. Those, the thermal pressures and any compliances are at the volume of 0 K with zero-point motion, and the mean coefficient is the thermal pressure over three times the modulus there.", "Wavevectors q are in the reciprocal axes of the conventional cell.", "The values leave out spin–orbit coupling."], "caution": "Some of these results are doubtful; see the notes after them.", "structure": {"cell": {"a": 4.183, "c": 5.739}, "sites": [["Pd", "2a", 0, 0, 0], ["Te", "2c", "1/3", "2/3", 0.25]], "relaxed_in": "r²SCAN", "starting_structure": "a measured one from the Crystallography Open Database"}, "values": {"mean_linear_expansion_at_300_K_1e-6_per_K": 15.0, "expansion_by_axis_at_300_K_1e-6_per_K": {"a": 13.6, "b": 13.6, "c": 17.7}, "thermal_pressure_by_axis_at_300_K_MPa_per_K": {"a": 4.6, "b": 4.6, "c": 4.6}, "compliances_at_0_K_per_TPa": {"S11 + S12": 6.4, "S13": -3.4, "S33": 10.5}, "mean_linear_expansion_by_temperature_1e-6_per_K": {"100 K": 12.5, "200 K": 14.5, "300 K": 15.0, "400 K": 15.2, "500 K": 15.3, "700 K": 15.4, "1000 K": 15.5, "1300 K": null}, "mean_linear_expansion_from_300_to_1000_K_1e-6_per_K": 15.3, "fully_quasi_harmonic_expansion_at_300_K_1e-6_per_K": 16.8, "electrons_part_of_expansion_1e-6_per_K": 0.1, "mean_gruneisen_parameter_at_300_K": 2.44, "mean_frequency_by_third_of_the_modes_cm-1": {"lowest": 62, "middle": 100, "highest": 136}, "gruneisen_parameter_by_third_of_the_modes": {"lowest": 1.8, "middle": 2.7, "highest": 2.8}, "part_of_mean_expansion_by_third_of_the_modes_1e-6_per_K": {"lowest": 3.8, "middle": 5.5, "highest": 5.6}, "thermal_pressure_at_300_K_MPa_per_K": 4.6, "zero_point_swelling_percent_of_volume": 0.34, "volume_at_300_K_Å3_per_atom": 22.04, "density_at_300_K_g_per_cm3": 8.82, "static_bulk_modulus_GPa": 104, "bulk_modulus_at_0_K_GPa": 103, "bulk_modulus_at_300_K_GPa": 98, "heat_capacity_at_constant_pressure_at_300_K_J_per_K_mol_atoms": 25.6, "specific_heat_at_300_K_J_per_g_K": 0.219, "electrons_part_of_heat_capacity_J_per_K_mol_atoms": 0.4, "calculated_wavevectors": [{"at": "q = (0, 0, 1/4)", "percent_of_zone": 6.2, "modes_as_cm-1_and_gruneisen_parameter": [[22, 3.5], [22, 3.5], [56, 2.2], [64, 3.3], [64, 3.3], [112, 2.5], [114, 2.7], [114, 2.7], [119, 2.6], [121, 3.3], [121, 3.3], [154, 2.8]]}, {"at": "q = (1/4, 0, 1/4)", "percent_of_zone": 37.5, "modes_as_cm-1_and_gruneisen_parameter": [[39, 1.1], [43, 1.7], [71, 1.8], [76, 2.3], [82, 2.7], [105, 2.9], [106, 3.0], [111, 2.5], [116, 2.5], [126, 3.2], [134, 2.7], [159, 2.9]]}, {"at": "q = (1/2, 0, 1/4)", "percent_of_zone": 18.8, "modes_as_cm-1_and_gruneisen_parameter": [[53, 0.0], [63, 0.8], [65, 3.7], [79, 2.0], [96, 2.1], [100, 2.2], [100, 3.5], [107, 2.5], [110, 3.5], [132, 3.3], [144, 2.2], [167, 2.8]]}, {"at": "q = (1/4, 1/4, 1/4)", "percent_of_zone": 37.5, "modes_as_cm-1_and_gruneisen_parameter": [[54, 2.0], [64, 0.8], [74, 1.8], [86, 2.9], [93, 2.1], [93, 2.4], [104, 2.6], [104, 3.5], [115, 3.0], [132, 3.0], [141, 2.3], [165, 2.9]]}]}, "measured": ["Measured: density 9.18 g/cm³ (kotulskite, nickeline type).", "Measured: heat capacity 12.23 cal/(mol K) (298 K).", "Measured: volume 21.17 Å³/atom (diffraction)."], "ground_state": {"method": "r²SCAN", "program": "dft", "energy_above_hull_meV_per_atom": 23, "magnetic_order": "none"}, "notes_on_the_results": {"notes": ["The wavevectors were chosen by the learned potentials PET-OMAD and PET-MAD, which give 11.9 and 20.0 × 10⁻⁶/K for the mean coefficient at 300 K, on structures that the potentials relaxed and DFT didn't. In our tests such a set typically missed a denser one's mean coefficient by 1%, and one time in ten by 4%, and an axis by three times as much.", "By 1300 K its length along an axis has changed by over 1.7%, beyond which this first-order theory isn't trusted. At face value, and if the crystal stays solid, its mean coefficient is 15.6 × 10⁻⁶/K at 1300 K, which isn't counted as a result.", "Modes with a negative Grüneisen parameter cancel under 1% of what the rest adds to the mean coefficient.", "In DFT the crystal has no imaginary mode at the wavevectors that were calculated for these numbers, near the volume that zero-point motion gives it. The electrons are smeared by 0.25 eV, which can hide an instability that comes from states near the Fermi level. The crystal is stable throughout the zone in the learned potentials PET-OMAD, PET-MAD and PET-OMat, on structures that the potentials relaxed and DFT didn't.", "A separate calculation of its harmonic spectrum, by frozen waves, found no imaginary mode at its own wavevectors.", "The remaining notes are on the crystal's structure and ground state.", "Learned potentials relaxed some other structures of this formula and put them higher, and DFT didn't calculate them, so one may still be lower."]}, "run_times": {"this_property": ["The learned potential PET-OMAD, relaxation, and quasi-harmonic phonons in supercells (4-atom unit cell): 59 s on 4 vCPUs (AMD EPYC).", "The learned potential PET-MAD, relaxation, and quasi-harmonic phonons in supercells (4-atom unit cell): 96 s on 4 vCPUs (AMD EPYC).", "The learned potential PET-OMat, relaxation, and quasi-harmonic phonons in supercells (4-atom unit cell): 57 s on 4 vCPUs (AMD EPYC).", "r²SCAN single point, 10 runs (4 atoms, 1,960 k-points): 11 to 16 s each on 4 vCPUs (AMD EPYC), summing to 2.2 min.", "r²SCAN single point, 44 runs (16 atoms): from 16 s to 25 s (both of those: 96 k-points) on 16 vCPUs (AMD EPYC), summing to 15 min.", "Together these used 4.4 vCPU-hours."]}}